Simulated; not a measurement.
{"material": "amorphous AlHoO₃ on monolayer MoSe₂", "family": "amorphous insulators on monolayer channels", "design": {"channel": "MoSe2", "host": "Al", "guest": "Ho", "share": 0.5, "nitrogen": 0}, "what": "one cell of amorphous AlHoO₃", "formula": "Al22Ho22O66", "method": "Quenched from the melt with the learned potential PET-MAD, which also gave the vibrations, and relaxed with its cell in r²SCAN (our DFT code). The gap with vibrations is from one snapshot, so its difference from the gap at rest is noisy. A gap is at Γ. It passes over one filled level for every 20 anions, and up to as many empty ones that are spread over fewer than ten atoms. The optical permittivity is from r²SCAN in VASP.", "check_against_measurements": {"summary": "This method failed its check, against 20 barriers for holes by photoemission on MoS₂ and WS₂ of one or more layers. A change of insulator was 1.31 eV off (root mean square), where 0.5 was allowed and predicting no change gives 1.28. The values were 1.0 eV off, and the worst, one each of TiO₂ and ZnO, 2.5 eV. Three changes of channel on silica were 0.95 eV off, against 0.57. Six conduction edges by internal photoemission were from 0.4 eV too low to 1.4 eV too high. These figures are from before hydrogen was tethered to the anions in the melt. The channel's gap, which the barrier for electrons subtracts, is unchecked, as are the density, the permittivity and the bonds.", "properties": {}}, "known_limit": "Where our DFT code holds a lanthanide's 4f shell in the core, it uses pslibrary's PAW files with an added f projector. That projector was set by agreement with VASP, so a repeat in VASP isn't wholly independent.", "caveats": ["The learned potential treated Ho as Y. DFT has Ho with its 4f shell in the core, so the edges leave out any 4f levels.", "By our own rule, a cell is partly crystallised if its cations' strongest Bragg peak is over half a perfect crystal's. Glassy ones have 0.15 to 0.4 of it, and some lie between.", "The hybrid's gaps of these glasses can miss those of real films by about 2 eV either way. Silica's is 9.9 eV against a measured 8.9 (Afanas'ev and Stesmans, 2000)."], "quench_ps": 13.8, "partly_crystallised": false, "density_g_cm3": 6.077, "optical_permittivity_zz": 3.237, "gap_ev": {"r2scan": 4.368, "hse06": 5.401, "dielectric_dependent_pbe0": 6.694, "dielectric_dependent_pbe0_with_vibrations": 6.398}, "cations": {"Al": {"anions_around": 4.091, "median_bond_angstrom": 1.762}, "Ho": {"anions_around": 6.636, "median_bond_angstrom": 2.314}}, "largest_force_left_ev_angstrom": 0.044, "structure_from_learned_potential": {"lattice_angstrom": [[11.377, 0.0, 0.0], [0.0, 11.377, 0.0], [0.0, 0.0, 11.377]], "sites_fractional": [["O", 0.1808, 0.1709, 0.4946], ["Al", 0.5188, 0.0195, 0.3539], ["O", 0.4874, 0.6608, 0.4875], ["O", 0.1075, 0.6791, 0.1586], ["Al", 0.2504, 0.9603, 0.7994], ["O", 0.0421, 0.6061, 0.6122], ["Al", 0.7975, 0.316, 0.9429], ["O", 0.6968, 0.8044, 0.4931], ["O", 0.2517, 0.6818, 0.9477], ["Ho", 0.7182, 0.8537, 0.1318], ["O", 0.5592, 0.8053, 0.9843], ["Ho", 0.5228, 0.2572, 0.6293], ["O", 0.9206, 0.8414, 0.4557], ["Ho", 0.033, 0.191, 0.8907], ["O", 0.0234, 0.6252, 0.3791], ["O", 0.9192, 0.3795, 0.5027], ["O", 0.6648, 0.0355, 0.4141], ["Ho", 0.9459, 0.6043, 0.0372], ["Al", 0.1639, 0.0366, 0.1266], ["O", 0.5485, 0.9238, 0.2248], ["O", 0.7498, 0.0541, 0.076], ["Al", 0.7549, 0.6162, 0.2358], ["Al", 0.8016, 0.0478, 0.9247], ["O", 0.6234, 0.6234, 0.8337], ["Ho", 0.7051, 0.4158, 0.4839], ["O", 0.3277, 0.8064, 0.1705], ["O", 0.2054, 0.3056, 0.8641], ["O", 0.4227, 0.1911, 0.7844], ["Al", 0.3075, 0.2379, 0.4367], ["Ho", 0.3882, 0.5193, 0.5726], ["O", 0.7265, 0.2474, 0.5764], ["O", 0.9492, 0.0038, 0.9446], ["Ho", 0.916, 0.0846, 0.2085], ["O", 0.8967, 0.7948, 0.6862], ["O", 0.1743, 0.7947, 0.4612], ["Ho", 0.1104, 0.6823, 0.7762], ["O", 0.7808, 0.5459, 0.6419], ["Ho", 0.9488, 0.4402, 0.696], ["O", 0.4595, 0.8877, 0.4393], ["Al", 0.7781, 0.9197, 0.425], ["O", 0.583, 0.0744, 0.6346], ["Al", 0.4402, 0.4869, 0.1183], ["Ho", 0.2508, 0.9703, 0.4929], ["O", 0.8278, 0.1856, 0.8685], ["O", 0.1505, 0.9006, 0.0412], ["O", 0.6234, 0.6856, 0.1853], ["O", 0.7776, 0.4216, 0.8354], ["Ho", 0.4292, 0.9332, 0.0705], ["Al", 0.0468, 0.8874, 0.9262], ["O", 0.3609, 0.5702, 0.2212], ["O", 0.0786, 0.1736, 0.0967], ["O", 0.3428, 0.3163, 0.5734], ["O", 0.7694, 0.7153, 0.9844], ["Al", 0.9163, 0.3338, 0.3556], ["Ho", 0.988, 0.1668, 0.5433], ["O", 0.307, 0.0788, 0.1087], ["O", 0.492, 0.5769, 0.0053], ["O", 0.1954, 0.0865, 0.867], ["O", 0.2395, 0.5464, 0.4572], ["O", 0.0329, 0.2598, 0.707], ["O", 0.8279, 0.9316, 0.2747], ["O", 0.3971, 0.1089, 0.4129], ["Ho", 0.349, 0.2065, 0.9667], ["Al", 0.0494, 0.3303, 0.117], ["O", 0.3085, 0.5926, 0.7376], ["O", 0.9336, 0.3323, 0.0152], ["Al", 0.676, 0.5041, 0.752], ["Ho", 0.8636, 0.6637, 0.5107], ["Al", 0.6991, 0.385, 0.1741], ["O", 0.1286, 0.4557, 0.0814], ["O", 0.0297, 0.3729, 0.2627], ["O", 0.9293, 0.1792, 0.3631], ["O", 0.3294, 0.3227, 0.3109], ["O", 0.3705, 0.9005, 0.8754], ["O", 0.0792, 0.9869, 0.2463], ["Al", 0.2145, 0.7556, 0.0787], ["Ho", 0.2336, 0.4792, 0.9247], ["Al", 0.7052, 0.0999, 0.5502], ["Ho", 0.431, 0.7081, 0.8478], ["O", 0.0427, 0.5207, 0.8505], ["O", 0.7534, 0.5745, 0.3807], ["O", 0.772, 0.3436, 0.3011], ["Ho", 0.1816, 0.5127, 0.2702], ["O", 0.8653, 0.7161, 0.1959], ["O", 0.3646, 0.3812, 0.0355], ["O", 0.0681, 0.9979, 0.5927], ["O", 0.5498, 0.1694, 0.2322], ["O", 0.7115, 0.96, 0.8427], ["Al", 0.1303, 0.6483, 0.4883], ["Al", 0.5466, 0.7973, 0.54], ["Al", 0.6229, 0.6584, 0.0052], ["Ho", 0.4557, 0.7286, 0.2958], ["O", 0.5381, 0.3341, 0.4393], ["O", 0.836, 0.017, 0.5587], ["O", 0.771, 0.5101, 0.1217], ["O", 0.5653, 0.443, 0.6635], ["O", 0.5489, 0.411, 0.2037], ["O", 0.5442, 0.8146, 0.6983], ["Al", 0.4851, 0.2992, 0.2983], ["Al", 0.9476, 0.9069, 0.5954], ["O", 0.9947, 0.7458, 0.9281], ["O", 0.6919, 0.284, 0.0551], ["Al", 0.6199, 0.147, 0.095], ["Ho", 0.5223, 0.0029, 0.7919], ["Ho", 0.2406, 0.2045, 0.6976], ["Ho", 0.018, 0.8004, 0.2901], ["O", 0.1284, 0.8714, 0.7949], ["Ho", 0.7393, 0.7802, 0.796], ["O", 0.3104, 0.0095, 0.667], ["O", 0.5233, 0.0938, 0.9875]]}, "structure_after_r2scan": {"lattice_angstrom": [[11.144, 0.207, -0.004], [0.207, 11.558, -0.185], [-0.004, -0.185, 11.203]], "sites_fractional": [["O", 0.1753, 0.1674, 0.497], ["Al", 0.5123, 0.0048, 0.3635], ["O", 0.4924, 0.6558, 0.4845], ["O", 0.1085, 0.6811, 0.1547], ["Al", 0.2503, 0.9571, 0.7956], ["O", 0.046, 0.6075, 0.6107], ["Al", 0.7939, 0.3141, 0.936], ["O", 0.698, 0.8016, 0.4846], ["O", 0.2558, 0.676, 0.9456], ["Ho", 0.7173, 0.8522, 0.1339], ["O", 0.561, 0.802, 0.9883], ["Ho", 0.5223, 0.2642, 0.6377], ["O", 0.9239, 0.8379, 0.46], ["Ho", 0.0284, 0.1858, 0.8897], ["O", 0.0279, 0.6265, 0.3757], ["O", 0.9198, 0.378, 0.5069], ["O", 0.6602, 0.03, 0.4148], ["Ho", 0.9501, 0.6113, 0.0352], ["Al", 0.1632, 0.0351, 0.1283], ["O", 0.5474, 0.926, 0.2254], ["O", 0.7494, 0.0561, 0.0784], ["Al", 0.7572, 0.6162, 0.2387], ["Al", 0.7979, 0.0473, 0.9235], ["O", 0.626, 0.6259, 0.836], ["Ho", 0.7058, 0.4197, 0.4868], ["O", 0.3298, 0.8093, 0.17], ["O", 0.1982, 0.3015, 0.8725], ["O", 0.4209, 0.1952, 0.7891], ["Al", 0.3015, 0.2326, 0.4357], ["Ho", 0.3969, 0.5133, 0.5599], ["O", 0.724, 0.2476, 0.5677], ["O", 0.9499, 0.0049, 0.9406], ["Ho", 0.9134, 0.0815, 0.2099], ["O", 0.8937, 0.7998, 0.6886], ["O", 0.1756, 0.795, 0.4566], ["Ho", 0.1212, 0.6789, 0.7765], ["O", 0.7843, 0.5508, 0.6431], ["Ho", 0.954, 0.4432, 0.6966], ["O", 0.4544, 0.88, 0.4423], ["Al", 0.7799, 0.9166, 0.426], ["O", 0.5816, 0.083, 0.6368], ["Al", 0.4408, 0.4906, 0.1153], ["Ho", 0.2471, 0.9707, 0.4912], ["O", 0.8201, 0.1803, 0.8626], ["O", 0.1545, 0.9005, 0.0382], ["O", 0.6234, 0.6891, 0.1883], ["O", 0.7843, 0.419, 0.8292], ["Ho", 0.4286, 0.9331, 0.0691], ["Al", 0.0481, 0.8864, 0.9222], ["O", 0.3529, 0.5748, 0.2165], ["O", 0.074, 0.1702, 0.099], ["O", 0.3387, 0.31, 0.5767], ["O", 0.7742, 0.7137, 0.9864], ["Al", 0.9192, 0.3311, 0.3571], ["Ho", 0.9811, 0.1651, 0.5475], ["O", 0.3062, 0.0792, 0.1124], ["O", 0.4958, 0.5758, 0.0048], ["O", 0.1974, 0.0849, 0.8663], ["O", 0.2453, 0.548, 0.4518], ["O", 0.0305, 0.2608, 0.71], ["O", 0.8339, 0.9307, 0.2755], ["O", 0.3903, 0.1002, 0.411], ["Ho", 0.3449, 0.205, 0.9735], ["Al", 0.0464, 0.3279, 0.1164], ["O", 0.3144, 0.598, 0.7256], ["O", 0.932, 0.3255, 0.0096], ["Al", 0.6809, 0.5074, 0.7529], ["Ho", 0.8664, 0.665, 0.5109], ["Al", 0.6989, 0.3887, 0.1718], ["O", 0.1187, 0.4546, 0.0807], ["O", 0.0329, 0.3711, 0.2657], ["O", 0.9301, 0.1794, 0.3641], ["O", 0.3234, 0.322, 0.3149], ["O", 0.3729, 0.8962, 0.8724], ["O", 0.0806, 0.985, 0.2487], ["Al", 0.2166, 0.7552, 0.0777], ["Ho", 0.2304, 0.474, 0.9289], ["Al", 0.7028, 0.1021, 0.5481], ["Ho", 0.4328, 0.7057, 0.8461], ["O", 0.0461, 0.5262, 0.8511], ["O", 0.7584, 0.5702, 0.3826], ["O", 0.7731, 0.3442, 0.2991], ["Ho", 0.1753, 0.5138, 0.269], ["O", 0.8652, 0.7154, 0.2018], ["O", 0.3664, 0.3813, 0.037], ["O", 0.0683, 0.9996, 0.5974], ["O", 0.5509, 0.1902, 0.2276], ["O", 0.7062, 0.9574, 0.8455], ["Al", 0.1354, 0.652, 0.488], ["Al", 0.5487, 0.7899, 0.5392], ["Al", 0.6267, 0.6564, 0.0089], ["Ho", 0.4519, 0.7236, 0.2943], ["O", 0.5283, 0.3568, 0.4456], ["O", 0.8358, 0.0171, 0.559], ["O", 0.7699, 0.5107, 0.1187], ["O", 0.5699, 0.4443, 0.667], ["O", 0.5484, 0.4241, 0.21], ["O", 0.5505, 0.8132, 0.698], ["Al", 0.483, 0.3137, 0.2998], ["Al", 0.9497, 0.9074, 0.6011], ["O", 0.999, 0.7485, 0.9283], ["O", 0.6863, 0.2881, 0.0484], ["Al", 0.6176, 0.1535, 0.0923], ["Ho", 0.5178, 0.0045, 0.7876], ["Ho", 0.24, 0.2009, 0.7001], ["Ho", 0.0209, 0.8024, 0.292], ["O", 0.131, 0.8668, 0.7883], ["Ho", 0.7371, 0.7799, 0.7992], ["O", 0.3159, 0.0077, 0.6662], ["O", 0.5205, 0.0912, 0.9862]]}, "run_times": ["r²SCAN and HSE06 on the channel in our DFT code, 2 runs (3 to 12 atoms): 10 to 58 s each on 16 vCPUs (AMD EPYC).", "melt, quench and vibrations of the glass with PET-MAD, 6 runs (110 atoms): 1,949 to 2,790 s each on 4 vCPUs (AMD EPYC).", "r²SCAN relaxation of the glass in our DFT code, 6 runs (110 atoms): 90 to 721 s each on 16 vCPUs (AMD EPYC, Intel Xeon).", "levels of the glass in our DFT code, once with HSE06 and twice with dielectric-dependent PBE0, 6 runs (110 atoms): 188 to 344 s each on 16 vCPUs (AMD EPYC).", "melt and quench of the film with PET-MAD, 16 runs (142 atoms): 1,710 to 2,737 s each on 4 vCPUs (AMD EPYC).", "relaxation of the sheet on the film with PET-MAD and D3, 16 runs (178 atoms): 414 to 959 s each on 4 vCPUs (AMD EPYC).", "r²SCAN+rVV10 relaxation of the stack in our DFT code, 16 runs (178 atoms): 90 to 227 s each on 16 vCPUs (AMD EPYC, Intel Xeon)."]}